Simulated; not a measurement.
{"formula": "NH4OsCl6", "space_group": "P-1", "property": "relaxed structure and formation energy", "method": {"name": "r²SCAN+rVV10", "program": "dft", "known_error": "On molecular and organic crystals with hydrogen in our tests, none with a Hubbard U, it put 14 formation energies 0.1 eV per atom below their measured enthalpies, and made volumes 5% too small, on average. Its competing phases and elements may have used any of our builds. Put on one zero, their energies agreed within 0.13 meV per atom in nine of ten, but about one magnetic run in fifty ended in another state."}, "notes": ["A learned potential took the relaxation's first steps, and DFT finished it. No distortion of lower symmetry was looked for, except any that an order of spins or orbitals brings, so the crystal may be unstable against one.", "The values with spin–orbit coupling rest on a further run, with no atom moved and the spins started along c. All the others leave it out.", "The hull is built from a list of measured and predicted phases of these elements, in the same method. Most of those were relaxed by a learned potential and then loosely by DFT, which in a few left the potential's cell as it was.", "In our tests the cohesive energies of 22 transition metals missed by 0.4 eV per atom on average, and a compound carries its elements' errors in proportion.", "The formation energy leaves out zero-point energy, which matters with so much hydrogen, and in our tests those of compounds rich in N–H bonds lay 0.06 to 0.19 eV per atom below their measured enthalpies.", "The cohesive energy is relative to free atoms, and not to free molecules.", "A label such as H1 counts that element's sites, in the structure's order.", "Its gap is called direct or indirect in the zone of the magnetic cell, which is twice as large as the crystal's primitive cell and folds its bands.", "Without a U, the gap in r²SCAN+rVV10 of a compound with moments on an open d shell can be several times too narrow.", "With spin–orbit coupling a gap in r²SCAN+rVV10 is usually too narrow, so it needn't be nearer the real one than the gap without.", "The magnetic orders were compared without spin–orbit coupling, which is strong on Os, and can change which is lowest.", "r²SCAN+rVV10 can choose the wrong magnetic order, or give one to a crystal that really has none."], "caution": "Some of these results are doubtful; see the notes after them.", "values": {"formation_energy_eV_per_atom": -0.73, "energy_above_hull_meV_per_atom": 0, "cohesive_energy_eV_per_atom": 3.28, "band_gap_eV": 1.02, "gap_is_direct": false, "least_direct_gap_eV": 1.05, "density_g_per_cm3": 3.45, "volume_Å3_per_atom": 16.87, "magnetic_order": "antiferromagnetic", "kind_of_order_is_decided_in_this_method": true, "net_moment_μB_per_formula_unit": 0.0, "formation_energy_with_spin_orbit_eV_per_atom": -0.731, "band_gap_with_spin_orbit_eV": 0.89, "dimensions_of_bonding": 0, "is_polar": false, "nearest_neighbours_Å": {"N–H": 1.03, "Os–Cl": 2.29}, "neighbours": {"N": "4 H at 1.03 Å", "H1, H2, H3 and H4": "1 N at 1.03 Å, facing 1 Cl at 2.36 to 2.48 Å (N–H···Cl 154 to 174°)", "Os1 and Os2": "6 Cl at 2.29 to 2.32 Å [OsCl₆ octahedron]", "Cl1, Cl2, Cl3, Cl4, Cl5 and Cl6": "1 Os at 2.29 to 2.32 Å"}, "lowest_mixture_of_other_formulas": [{"formula": "OsCl5", "space_group": "P-1", "share_of_atoms": 0.5, "formation_energy_eV_per_atom": -0.674, "structure_is_from": "OQMD"}, {"formula": "NH4Cl", "space_group": "P-43m", "share_of_atoms": 0.5, "formation_energy_eV_per_atom": -0.706, "structure_is_from": "the Materials Project"}], "energy_above_that_mixture_meV_per_atom": -40}, "structure": {"cell": {"a": 6.059, "b": 6.523, "c": 11.725, "alpha": 79.16, "beta": 88.99, "gamma": 63.13}, "sites": [["N", "2i", 0.0936, 0.5036, 0.7439], ["H", "2i", 0.0389, 0.582, 0.6577], ["H", "2i", 0.0432, 0.5306, 0.2176], ["H", "2i", 0.125, 0.6148, 0.7852], ["H", "2i", 0.2535, 0.3495, 0.7488], ["Os", "1a", 0, 0, 0], ["Os", "1f", 0.5, 0, 0.5], ["Cl", "2i", 0.089, 0.2008, 0.5364], ["Cl", "2i", 0.2055, 0.9109, 0.8344], ["Cl", "2i", 0.2132, 0.2026, 0.029], ["Cl", "2i", 0.309, 0.659, 0.1106], ["Cl", "2i", 0.3768, 0.931, 0.3318], ["Cl", "2i", 0.482, 0.3448, 0.396]], "relaxed_in": "r²SCAN+rVV10", "before_relaxation": {"source": "a guess, made by putting other elements into another crystal's structure, and relaxing or resizing it with learned potentials", "space_group": "C2/c", "cell": {"a": 11.794, "b": 6.33, "c": 11.841, "beta": 100.35}, "sites": [["N", "4e", 0, 0.0806, 0.25], ["H", "8f", 0.0294, 0.0127, 0.82], ["H", "8f", 0.0667, 0.173, 0.2326], ["Os", "4c", 0.25, 0.25, 0], ["Cl", "8f", 0.08, 0.3891, 0.9028], ["Cl", "8f", 0.1558, 0.059, 0.5265], ["Cl", "8f", 0.2098, 0.3812, 0.1712]]}}, "notes_on_the_results": {"notes": ["The crystal's relaxation began in space group C2/c with 24 atoms in the primitive cell, and didn't keep that symmetry.", "The strongest bonds, judged by their lengths, form separate OsCl₆ and NH₄ groups, and the shortest contact between those is H–Cl at 2.36 Å. Between atoms other than H it is N–Cl at 3.37 Å.", "The formation energy is relative to N₂ molecules, H₂ molecules, hcp Os and Cl₂ molecules.", "Another structure of this formula, one built by analogy with a form of NH₄SbCl₆, in space group C2/c, lies 2 meV per atom above the crystal, which counts as a tie, and has nearly the same volume.", "Its band edges weren't searched for again with spin–orbit coupling, so its gap with that may be too wide."]}, "run_times": {"relaxation_and_ground_state": ["The learned potential PET-MAD, first guess at the structure, which DFT may not use (24 atoms): 12 s on 4 vCPUs (AMD EPYC).", "r²SCAN+rVV10 single point, 17 runs: from 9 s (24 atoms, 36 k-points, light settings) to 29 s (24 atoms, 128 k-points, spin-polarised) on 16 vCPUs, summing to 5.1 min.", "r²SCAN+rVV10 relaxation, 6 runs (spin-polarised): from 13 s (24 atoms, 108 k-points, 2 steps) to 5.9 min (48 atoms, 64 k-points, 9 steps) on 16 vCPUs, summing to 13 min.", "r²SCAN+rVV10 single point with band energies, 4 runs (48 atoms, spin-polarised): from 35 s (12 k-points, bands at 10 k-points) to 3.0 min (64 k-points, bands at 52 k-points) on 16 vCPUs (Intel Xeon), summing to 7.6 min.", "r²SCAN+rVV10+SOC single point with band energies (48 atoms, 12 k-points, bands at 10 k-points): 61 s on 16 vCPUs (Intel Xeon).", "Together these used 7.0 vCPU-hours."]}}